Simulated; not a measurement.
{"formula": "RbZn(SO4)Cl", "space_group": "P2_1/c", "property": "lattice thermal conductivity", "of": {"temperature_K": 600}, "method": {"name": "the phonons' Boltzmann equation with three-phonon, four-phonon and isotope scattering, and wave-like tunnelling between branches, on forces from r²SCAN", "program": "The DFT code, phono3py 4.13 and FourPhonon 1.3, with our own scripts for the force constants", "known_error": "In our tests near 300 K, some in PBEsol, crystals that were too anharmonic for this method or had imaginary modes came out at 0.3 to 4 times the measured value."}, "notes": ["An element's sites are numbered in the order in which the structure lists them.", "Wavevectors q are in the reciprocal axes of the conventional cell.", "The remaining notes are on the crystal's structure and ground state.", "The gap in r²SCAN is typically 20 to 30% too narrow, by our tests."], "caution": "Some of these results are doubtful; see the notes after them.", "structure": {"cell": {"a": 7.265, "b": 9.65, "c": 8.388, "beta": 95.95}, "sites": [["Rb", "4e", 0.138, 0.0783, 0.3033], ["Zn", "4e", 0.4058, 0.696, 0.457], ["S", "4e", 0.3974, 0.0712, 0.7347], ["Cl", "4e", 0.1252, 0.6835, 0.5289], ["O", "4e", 0.2147, 0.0575, 0.6496], ["O", "4e", 0.3888, 0.1683, 0.8729], ["O", "4e", 0.4757, 0.5641, 0.2955], ["O", "4e", 0.465, 0.6234, 0.8712]], "relaxed_in": "r²SCAN", "starting_structure": "a measured one from the Crystallography Open Database"}, "values": {"conductivity_W_per_m_K": null}, "ground_state": {"method": "r²SCAN", "program": "dft", "energy_above_hull_meV_per_atom": 0, "magnetic_order": "none"}, "notes_on_the_results": {"notes": ["The conductivity isn't settled, since at 600 K the calculated widths of its phonons are on average 49.1% of their frequencies, counting none as over 100%, and we trust this perturbation theory only up to 8%. Without four-phonon scattering, whose calculated rates are unsure once they are so high, the mean width would be 9.0%. The fitted force constants give no imaginary phonon.", "The solution itself came to 0.78 W/(m K), as a mean over directions. That and the figures below may be far off, and count as no values. In our tests, crystals that were too anharmonic mostly came out at 0.4 to 0.9 times their measured conductivities, but CuI at 4 times. The force constants were fitted to the forces in 70 randomly displaced supercells, with Born charges found by perturbation theory with r²SCAN.", "By direction, the solution came to 0.90 W/(m K) along a, 0.68 along b and 0.75 along c, and its principal values are 0.68, 0.71 and 0.96. The lowest lies along b.", "The heat capacity is 2.02 MJ/(m³ K). In displacements as large as classical thermal motion's, the cubic forces are 20% of the harmonic ones. The strongest bonds set that figure, which says little of a loosely held atom. Over all the modes, most of which carry little heat, the phonons' widths are on average 49.1% of their frequencies, and would be 9.0% without four-phonon scattering. Four-phonon collisions make 74% of the scattering of those that carry the heat.", "Half of the heat is carried by phonons below 50 cm⁻¹, and nine tenths below 428, in a spectrum that reaches 1265 and whose widest gap runs from 681 to 995. Half is carried by free paths of over 0.19 nm, in modes that hold 1.3% of the heat capacity. Half is carried by phonons that are faster than 1.4 km/s, and half by those that live longer than 0.21 ps. These medians follow whichever modes still carry the heat, so more scattering can raise them.", "By frequency, in steps of 200 cm⁻¹ from zero, the shares of the heat are 78, 11, 3, 1, 0 and 6%, with 1% above 1200. By branch, counted from the lowest at each wavevector, the first 6 carry 18, 17, 12, 1, 1 and 1%, and the other 90 together 51%.", "These are the 8 modes with the largest shares of the heat on this mesh of 175 wavevectors, each with its number of equivalent wavevectors, its frequency, speed and lifetime, and their joint share: branch 2 at q = (1/7, 0, 0), ×2, 14 cm⁻¹, 2.1 km/s, 2.6 ps, 5.6%; branch 1 at q = (0, 1/5, 0), ×2, 13 cm⁻¹, 1.7 km/s, 2.4 ps, 3.9%; branch 3 at q = (1/7, 0, 0), ×2, 22 cm⁻¹, 3.2 km/s, 0.70 ps, 3.7%; branch 1 at q = (0, 0, 1/5), ×2, 13 cm⁻¹, 1.6 km/s, 1.8 ps, 3.2%; branch 1 at q = (0, 1/5, 1/5), ×4, 18 cm⁻¹, 1.8 km/s, 0.89 ps, 2.9%; branch 3 at q = (0, 0, 1/5), ×2, 24 cm⁻¹, 2.9 km/s, 0.51 ps, 2.8%; branch 2 at q = (1/7, 1/5, 0), ×4, 19 cm⁻¹, 1.8 km/s, 0.92 ps, 2.7%; branch 2 at q = (0, 1/5, 0), ×2, 17 cm⁻¹, 2.2 km/s, 0.74 ps, 2.0%. The modes nearest Γ also stand for the longer waves that the mesh misses, so their shares, and those of the lowest frequencies, depend on the mesh. The four-phonon rates are sampled at random, so the lifetime and share of a mode that is scattered mostly that way can be far off.", "It would be 18% higher without four-phonon scattering, the same with one isotope of each element, and the same by relaxation times. Tunnelling between modes gives 97% of it, or 0.76 W/(m K), which is left out of the shares of the heat above. In grains of 100 nm, whose walls scatter every phonon, it is 0.78 W/(m K), or 100% as much. That includes 0.76 W/(m K) of tunnelling, which was calculated again with the walls' scattering added to the modes' widths. Of the heat in those grains, tunnelling aside, half is carried below 51 cm⁻¹ and nine tenths below 428, and the lowest three branches carry 47%. With tunnelling, the conductivity within such a grain is 0.90 W/(m K) along a, 0.68 along b and 0.75 along c. Tunnelling isn't calculated again for the mean values without four-phonon scattering and with one isotope of each element, but is held at 0.76 W/(m K).", "By the fitted force constants, the lowest optical mode at Γ is 38 cm⁻¹, with 38% of its kinetic energy on Rb, 28% on O (15% on O1), 19% on Zn and 12% on Cl; and the lowest mode of the waves that double the cell, at q = (1/2, 0, 0), is 21 cm⁻¹, with 50% of its kinetic energy on Rb, 29% on O (12% on O1) and 12% on Zn. Under 40 cm⁻¹ the fit can be off by tens of cm⁻¹, and can hide a weak instability. A mode can be low because its atoms are heavy, so these shares needn't show which atom is held most loosely.", "At 600 K its phonons are strongly damped. Heat then also shifts their frequencies, which is left out, and can change the value by a third or more. The widths and the four-phonon share may be too high, and the conductivity too low, since the crystal has stiff bonds, with phonons up to 1265 cm⁻¹, and where such bonds swing, as in a molecular ion, this method can overstate four-phonon scattering.", "In its harmonic spectrum, by frozen waves, a mode at Γ or on the zone's boundary is too soft, beside the calculation's noise, to be sure of its frequency or that it's real."]}, "run_times": {"this_property": ["Drawing of randomly displaced supercells: 2 s on 4 vCPUs (AMD EPYC).", "r²SCAN single point, 72 runs: from 8 s (128 atoms, 1 k-point) to 44 s (160 atoms, 4 k-points) on 16 vCPUs, summing to 21 min.", "r²SCAN single point, 2 runs (96 atoms, 1 k-point): 22 to 23 s each on 4 vCPUs (AMD EPYC).", "r²SCAN DFPT permittivity and Born charges with their ground state (32 atoms, 16 k-points, further k-points of its own for the field's response): 39 s on 16 vCPUs (AMD EPYC).", "phono3py and FourPhonon, phonon Boltzmann transport with three-phonon scattering and randomly sampled four-phonon processes, after a fit of force constants to given forces (32 atoms, 175 three-phonon q-points): 11 min on 16 vCPUs (AMD EPYC).", "Together these used 8.8 vCPU-hours."]}}